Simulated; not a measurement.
{"formula": "Au3In2", "space_group": "P-3m1", "property": "Raman spectrum", "method": {"name": "harmonic modes at Γ, from force constants by perturbation theory in r²SCAN", "program": "The DFT code, with our own scripts for the modes and their symmetries", "known_error": "In our tests on 8 metals, half of 23 measured Raman lines were met within 2.1%, but three were 13 to 15% off."}, "notes": ["The lines' areas aren't calculated.", "The k-points can move a metal's low modes far: in our tests a denser mesh raised one by half in one metal, and made a large imaginary one real in another.", "The values leave out spin–orbit coupling."], "caution": "Some of these results are doubtful; see the notes after them.", "structure": {"cell": {"a": 4.62, "c": 5.736}, "sites": [["Au", "1a", 0, 0, 0], ["Au", "2d", "1/3", "2/3", 0.1939], ["In", "2d", "1/3", "2/3", 0.6787]], "relaxed_in": "r²SCAN", "starting_structure": "a calculated one from the Materials Project"}, "values": {"lines_allowed_by_symmetry": 4, "strongest_line_cm-1": null, "strongest_line_percent_of_area": null, "strongest_line_efficiency_1e-9_per_cm_per_sr": null, "total_efficiency_1e-9_per_cm_per_sr": null, "lines": [{"frequency_cm-1": 38, "symmetry": "Eg", "kinetic_energy_and_motion": "Au 63%, In 37%"}, {"frequency_cm-1": 62, "symmetry": "A1g", "kinetic_energy_and_motion": "Au 72%, In 28%"}, {"frequency_cm-1": 142, "symmetry": "Eg", "kinetic_energy_and_motion": "In 63%, Au 37%"}, {"frequency_cm-1": 148, "symmetry": "A1g", "kinetic_energy_and_motion": "In 72%, Au 28%"}], "optical_modes_by_where_symmetry_allows_them": {"Raman": "2A1g + 2Eg", "infrared": "2A2u + 2Eu"}}, "ground_state": {"method": "r²SCAN", "program": "dft", "energy_above_hull_meV_per_atom": 7, "magnetic_order": "none"}, "notes_on_the_results": {"notes": ["In r²SCAN the crystal has no gap, so any laser would be in resonance.", "Its harmonic spectrum, by frozen waves, has a mode of 24i cm⁻¹ at L, so the crystal may distort at 0 K, and all of this is for the undistorted structure."]}, "run_times": {"this_property": ["r²SCAN DFPT Γ-point phonons with their ground state (5 atoms, 972 k-points): 2.9 min on 16 vCPUs (AMD EPYC)."]}}